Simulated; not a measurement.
{"formula": "C10H4AgN2S8", "space_group": "Pnnm", "property": "optical response and colour of a metal", "method": {"name": "r²SCAN+rVV10", "program": "dft", "known_error": "In our tests on 21 metals, its reflectance near 633 nm missed the measured one by 4 percentage points in the median, but by 19 to 28 in copper, TiN and AuAl₂, and in an earlier test by 38 in VN."}, "notes": ["The spectrum is that of independent particles, without local fields or spin–orbit coupling. The free electrons' damping isn't calculated, but taken as 0.1 eV. The transitions between bands are smeared by 0.1 eV, and their lifetimes, which would smooth peaks and dips, are left out.", "A reflectance is a flat surface's at normal incidence, and the colour is that of its mirror reflection in daylight. They and ε are means over polarisations. The film is free-standing and has that mean ε, and the sunlight is AM1.5G. The sphere is far smaller than the wavelength, and a value for a range is a mean over photon energy. The dip is the lowest clear local minimum from 390 to 750 nm, and its place is only rough.", "The lowest plasmon is taken as the first energy at which ε₁ rises through zero with an ε₂ under 2, or under 5 if that zero is sharp. The strongest peak of energy loss can lie far higher."], "caution": "Some of these results are doubtful; see the notes after them.", "values": {"unscreened_plasma_energy_of_free_electrons_eV": 0.81, "least_unscreened_plasma_energy_over_polarisations_eV": 0.11, "polarisation_of_plasmon_and_onset": "along a", "lowest_plasmon_eV": 0.65, "interband_onset_eV": 1.04, "width_of_clear_window_above_plasmon_eV": 0.39, "reflectance_percent": {"450 nm": 17, "550 nm": 14, "633 nm": 12, "650 nm": 11}, "permittivity_at_633_nm": {"ε1": 4.3, "ε2": 0.18}, "dip_in_reflectance": {"wavelength_nm": 740, "reflectance_percent": 8}, "interband_ε2": {"0.5 eV": 0.0, "0.75 eV": 0.47, "1 eV": 3.5, "1.25 eV": 5.0, "1.5 eV": 1.1, "2 eV": 0.18, "3 eV": 1.6, "5 eV": 1.6}, "colour_CIELAB": {"L*": 44, "a*": -3, "b*": -6, "C*": 7}, "sunlight_absorbed_by_an_opaque_piece_percent": 82, "daylight_through_a_10_nm_film_percent": 92, "width_of_hyperbolic_range_eV": 0.29, "absorption_of_a_small_sphere_in_water_um2_per_um3": {"400 to 700 nm": 2.6, "700 to 1350 nm": 5.3}, "mean_interband_ε2_from_800_to_2500_nm": 2.4}, "structure": {"cell": {"a": 4.081, "b": 20.62, "c": 8.627}, "sites": [["Ag", "2a", 0, 0, 0], ["C", "4g", 0.063, 0.2548, 0], ["C", "4g", 0.3101, 0.9216, 0], ["C", "4g", 0.4091, 0.5283, 0], ["C", "8h", 0.101, 0.6303, 0.079], ["N", "4g", 0.4827, 0.8766, 0], ["H", "4g", 0.1724, 0.7704, 0], ["H", "4g", 0.2584, 0.2187, 0], ["S", "8h", 0.0919, 0.3054, 0.1727], ["S", "8h", 0.2114, 0.0662, 0.3291]], "relaxed_in": "r²SCAN+rVV10", "starting_structure": "a measured one from the Crystallography Open Database"}, "ground_state": {"method": "r²SCAN+rVV10", "program": "dft", "energy_above_hull_meV_per_atom": 404, "magnetic_order": "none"}, "notes_on_the_results": {"notes": ["The free electrons' plasma energy is 0.81 eV (1.4 along a, 0.3 along b and 0.1 along c). The plasmon is given for light polarised along a, where the crystal conducts best. With the transitions between bands, the lowest plasmon lies at 0.65 eV, where that polarisation's ε₁ rises through zero and ε₂, with the free electrons' part, is 0.71. By axis, the lowest plasmons are: 0.65 eV along a, 1.62 eV along b and none under 8 eV along c.", "Up to 8 eV, the mean ε₂ of the transitions between bands has local peaks of 4.9 at 1.2 eV, 2.1 at 3.4 eV, 4.0 at 4.6 eV and 4.7 at 7.2 eV. For light polarised along a, the ε₂ of the transitions between bands first reaches 1 at 1.04 eV. It stays under 1 from the plasmon up to 1.04 eV, which is a clear window of 0.39 eV.", "At 633 nm, by axis, ε is 3.4 + 0.27i along a, 3.3 + 0.13i along b and 6.3 + 0.13i along c. Depending on the polarisation, it reflects 9% along a, 8% along b and 18% along c, a contrast of 10 points.", "Between 0.5 and 5 eV, a small sphere of it in water absorbs with its most prominent peak at 1.52 eV, where its cross-section for each volume is 22 μm² per μm³ and ε is −2.6 + 2.2i for the polarisation that absorbs most. The sphere's plasmon needs ε₁ near −3.5 and a small ε₂.", "From 0.3 eV, the lowest energy that is looked at, to 0.59 eV the crystal is hyperbolic: ε₁ is negative for one polarisation and positive for another, and in both larger in size than ε₂. The loss matters least at 0.38 eV, where ε is −8.1 + 3.2i along a, 8.9 + 0.12i along b and 5.3 + 0.02i along c. Its upper end is set by the negative ε₁, and just beyond it ε is −0.76 + 0.86i along a.", "Its free electrons move almost only along one direction. Such a metal often opens a gap by a Peierls distortion, which needs a larger cell or less symmetry than the relaxation allows.", "The remaining notes are on the crystal's structure and ground state.", "The ground state's Fermi level lies about 0.4 eV below a gap of about 1.3 eV, with 2 holes between them for every 50 atoms."]}, "run_times": {"this_property": ["r²SCAN+rVV10 single point with independent-particle optics (50 atoms, 96 k-points, 48-point k-mesh for the optics, 343 bands, k·p interpolation between the k-points): 3.6 min on 16 vCPUs (Intel Xeon)."]}}